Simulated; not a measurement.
{"material": "amorphous W₆₅Si₂₉Al₆", "nominal_atomic_percent": {"Al": 6.0, "Si": 29.0, "W": 65.0}, "how_its_cells_were_made": "The learned potential PET-MAD-S 1.6 cooled 6 melts of about 100 atoms (starting temperature 2900 to 3100 K) at 32 to 34 K/ps, with its pressure corrected to DFT's, to 45% of their starting temperature, and then to 300 K in a few ps. VASP, in r²SCAN at one k-point, without spin, then relaxed each glass's atoms and volume at 0 K. So fast a quench leaves more disorder than a real glass has, and the composition may really crystallise or unmix.", "cell": "Number 4 of 5. One cell's values scatter about the glass's.", "atoms_in_the_cell": {"Al": 6, "Si": 29, "W": 65}, "structure": {"method": "A learned potential's quench, relaxed in r²SCAN by VASP.", "cubic_cell_side_angstrom": 11.493, "positions_angstrom": {"Al": [[5.43, 2.99, 0.44], [8.88, 2.08, 4.93], [8.22, 0.69, 7.87], [8.16, 8.92, 8.34], [5.89, 11.16, 2.98], [4.41, 7.86, 6.3]], "Si": [[10.12, 5.39, 7.71], [6.37, 9.53, 6.19], [1.69, 4.54, 0.05], [0.05, 9.81, 0.3], [2.95, 5.26, 7.83], [3.7, 8.4, 10.23], [5.57, 9.37, 8.72], [10.6, 0.07, 4.91], [6.82, 0.3, 5.31], [3.75, 10.65, 9.4], [2.24, 1.29, 3.36], [5.49, 3.64, 4.57], [4.47, 5.26, 1.08], [10.2, 4.43, 5.33], [8.03, 6.72, 9.65], [1.52, 1.76, 7.09], [1.72, 4.08, 4.13], [2.34, 1.9, 11.47], [7.51, 6.64, 3.35], [6.14, 6.99, 1.46], [1.05, 9.45, 9.49], [2.58, 10.11, 7.41], [10.58, 6.37, 10.99], [11.24, 2.82, 9.1], [3.33, 7.87, 3.67], [0.74, 6.89, 3.94], [8.39, 8.77, 4.12], [5.9, 0.6, 8.41], [9.56, 7.9, 6.45]], "W": [[4.49, 1.32, 4.58], [7.2, 7.23, 5.84], [1.45, 0.42, 9.27], [8.11, 3.31, 0.62], [10.7, 0.99, 7.24], [7.68, 4.66, 5.09], [6.39, 5.13, 10.81], [2.2, 7.62, 8.14], [3.78, 0.94, 7.37], [5.14, 10.21, 0.56], [0.2, 6.73, 6.39], [9.41, 10.95, 0.61], [4.46, 1.2, 10.35], [7.3, 10.81, 10.1], [1.95, 8.75, 5.41], [10.72, 3.72, 0.18], [0.97, 2.95, 1.95], [2.47, 10.38, 0.13], [4.28, 10.42, 5.38], [2.39, 3.15, 9.23], [10.95, 9.15, 4.5], [9.19, 8.63, 10.85], [4.87, 3.8, 8.75], [10.75, 7.73, 8.87], [6.93, 2.09, 3.14], [3.39, 3.24, 6.16], [11.29, 5.92, 1.82], [4.17, 1.09, 1.59], [5.42, 6.8, 8.63], [7.05, 0.77, 0.76], [9.76, 6.57, 4.16], [0.69, 5.29, 9.25], [1.3, 8.7, 2.26], [6.59, 4.58, 2.31], [0.69, 4.01, 6.77], [3.29, 10.4, 2.92], [1.61, 11.42, 5.37], [2.66, 5.96, 5.35], [8.6, 6.27, 1.02], [9.12, 4.52, 9.83], [1.32, 7.56, 11.21], [9.74, 1.68, 2.0], [3.87, 3.46, 2.8], [0.04, 0.92, 11.47], [6.38, 8.13, 10.81], [3.85, 7.91, 1.22], [10.17, 8.55, 2.03], [9.29, 1.59, 10.31], [0.08, 2.34, 4.59], [5.74, 8.64, 3.48], [8.63, 11.12, 3.3], [5.05, 6.1, 3.8], [7.29, 4.98, 7.95], [0.27, 11.22, 2.59], [10.18, 10.7, 9.26], [2.37, 5.85, 2.24], [6.99, 2.55, 9.61], [8.83, 10.29, 6.12], [0.02, 9.68, 7.12], [6.38, 2.48, 6.64], [9.53, 4.09, 2.91], [5.18, 5.28, 6.39], [9.09, 3.13, 7.37], [7.5, 9.29, 1.57], [3.46, 5.86, 10.36]]}}, "density": {"method": "The volume that VASP's r²SCAN gave after the learned potential's quench.", "known_error": "Against 31 measured amorphous metals it was 3% high on average, and its root-mean-square error in a change was 9%.", "g_per_cm3": 14.1}, "resistivity": {"method": "Calculated by the Kubo–Greenwood formula, in r²SCAN without spin, by our plane-wave PAW DFT code, at 500 eV on a shifted 3×3×3 mesh. The formula's delta function is broadened to a half-width of 0.1 eV at 1/e of its height. The conductivity is averaged over the axes. The structure is VASP's relaxed one, with no thermal motion, so the temperature enters only by the Fermi function. Spin–orbit coupling, localisation beyond the cell, and a real sample's impurities, voids and surfaces are left out.", "known_error": "It narrowly missed our bar on 93 measured amorphous metals with under 40% of Mn, Fe and Co. It was about 10% low on average, and the root-mean-square error of the logarithm was 26% (32% among films), against 53% for one constant. By a split made afterwards, the 71 that are based on transition metals give 21% against 28%, with 83% of clearly different pairs in the right order, where our bar is 85%. All ten that measure over 300 µΩ cm came out at 0.4 to 0.7 of that. Only one of the 93 held nitrogen, and none was a boride or phosphide of an early transition metal.", "cautions": ["Some of these results are doubtful; see the notes after them."], "at_300_k_microohm_cm": 184.0, "at_other_broadenings_microohm_cm": {"0.05 eV": 194.0, "0.2 eV": 175.0, "0.4 eV": 163.0}, "notes_on_the_results": {"cautions": ["In this cell, the program found no broadening at which the conductivity is level at 300 K.", "Among the checked alloys that were calculated at 100 to 200 µΩ cm, one constant did as well as this method (22%), so a small difference from another such alloy may not be real."]}}, "density_of_states": {"method": "Our sums over the same levels, in r²SCAN without spin, by our plane-wave PAW DFT code, each broadened by exp(−x²/s²) with s = 0.15 eV, and counting both spins.", "known_error": "It wasn't checked against measurements. A measured Sommerfeld coefficient is larger than the bare one, by the electrons' coupling to vibrations and spins.", "at_the_fermi_level_per_ev_and_atom": 0.52}, "run_times": ["r²SCAN ground state and Kubo–Greenwood sums in our DFT code (100 atoms): 166 s on 16 vCPUs (AMD EPYC)."]}